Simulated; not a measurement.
{"formula": "Mg6CoMnO8", "space_group": "P4/mmm", "property": "infrared spectrum", "method": {"name": "r²SCAN+U (U = 2.3 eV on Co and 1.7 eV on Mn), from the harmonic vibrations at Γ and the Born charges, with those charges from Berry phases, and with the electronic permittivity in HSE06", "program": "dft", "known_error": "In our tests of r²SCAN on 200 measured infrared and Raman lines of 41 crystals, half of the frequencies were within 1.6% and nine in ten within 7%, soft ones worst, but no intensity was compared with a measurement; none of those tests was on a magnet."}, "notes": ["In our tests HSE06's electronic permittivity was 5% below the measured one in MnO, and 7 to 25% below PBEsol+U's in four oxides.", "By symmetry, the optical modes are 3A1g + B1g + 4Eg, seen in Raman spectra alone; 8A2u + 11Eu, seen in infrared spectra alone; and 3B2u, seen in neither.", "Only a few kinds of bond are examined in naming a mode's motion, so it may also stretch others.", "The magnetic order has less symmetry than the atoms, and the modes are averaged over its domains, so any splitting that it causes is left out.", "The lines are at their harmonic, transverse frequencies. Stability away from Γ wasn't calculated. Intensities are areas, averaged over directions and for a mole of the formula as it's written. A relative one has the largest as 100, and is null where symmetry forbids the line. Brackets give the direction of the field that is absorbed. Only the main shares of the kinetic energy are given.", "The remaining notes are on the crystal's structure and ground state.", "In our tests on oxides, the gap in r²SCAN with a U missed measured ones by 0.5 eV on average, and was about as often too wide as too narrow.", "r²SCAN+U can choose the wrong magnetic order, or give one to a crystal that really has none."], "caution": "The crystal's structure or ground state is in some doubt; see the notes after the results.", "values": {"infrared_active_lines": 19, "strongest_line_cm-1": 365, "its_intensity_km_per_mol": 5303, "total_intensity_km_per_mol": 9806, "highest_polar_longitudinal_frequency_cm-1": 678, "lines": [{"frequency_cm-1": 161, "symmetry": "Eu (⊥ c)", "relative_intensity": 0, "raman_active": false, "kinetic_energy": "Mn 39%, Co 35%"}, {"frequency_cm-1": 205, "symmetry": "Eg", "relative_intensity": null, "raman_active": true, "kinetic_energy": "Mg 71%, O 29%"}, {"frequency_cm-1": 216, "symmetry": "A2u (∥ c)", "relative_intensity": 0, "raman_active": false, "kinetic_energy": "Mn 44%, Mg 27%"}, {"frequency_cm-1": 218, "symmetry": "Eu (⊥ c)", "relative_intensity": 0, "raman_active": false, "kinetic_energy": "Co 32%, Mg 29%, Mn 24%"}, {"frequency_cm-1": 245, "symmetry": "A2u (∥ c)", "relative_intensity": 0, "raman_active": false, "kinetic_energy": "Co 57%, Mn 35%"}, {"frequency_cm-1": 275, "symmetry": "Eu (⊥ c)", "relative_intensity": 0, "raman_active": false, "kinetic_energy": "Mg 84%, O 16%"}, {"frequency_cm-1": 275, "symmetry": "B2u", "relative_intensity": null, "raman_active": false, "kinetic_energy": "Mg 84%, O 16%"}, {"frequency_cm-1": 309, "symmetry": "A2u (∥ c)", "relative_intensity": 3, "raman_active": false, "kinetic_energy": "Mg 74%, O 25%"}, {"frequency_cm-1": 311, "symmetry": "Eu (⊥ c)", "relative_intensity": 0, "raman_active": false, "kinetic_energy": "Mg 68%"}, {"frequency_cm-1": 313, "symmetry": "A1g", "relative_intensity": null, "raman_active": true, "kinetic_energy": "Mg 73%, O 27%"}, {"frequency_cm-1": 322, "symmetry": "B1g", "relative_intensity": null, "raman_active": true, "kinetic_energy": "Mg 100%"}, {"frequency_cm-1": 360, "symmetry": "Eg", "relative_intensity": null, "raman_active": true, "kinetic_energy": "Mg 99%"}, {"frequency_cm-1": 365, "symmetry": "Eu (⊥ c)", "relative_intensity": 100, "raman_active": false, "kinetic_energy": "O 56%, Mg 40%", "motion": "stretches Mg–O"}, {"frequency_cm-1": 368, "symmetry": "A2u (∥ c)", "relative_intensity": 46, "raman_active": false, "kinetic_energy": "O 51%, Mg 45%", "motion": "stretches Mg–O"}, {"frequency_cm-1": 375, "symmetry": "B2u", "relative_intensity": null, "raman_active": false, "kinetic_energy": "O 94%", "motion": "stretches Mg–O"}, {"frequency_cm-1": 386, "symmetry": "Eg", "relative_intensity": null, "raman_active": true, "kinetic_energy": "O 71%, Mg 29%", "motion": "stretches Mg–O"}, {"frequency_cm-1": 387, "symmetry": "Eu (⊥ c)", "relative_intensity": 12, "raman_active": false, "kinetic_energy": "Mg 87%", "motion": "stretches Mg–O"}, {"frequency_cm-1": 390, "symmetry": "A2u (∥ c)", "relative_intensity": 7, "raman_active": false, "kinetic_energy": "Mg 91%", "motion": "stretches Mg–O"}, {"frequency_cm-1": 395, "symmetry": "Eu (⊥ c)", "relative_intensity": 1, "raman_active": false, "kinetic_energy": "O 74%, Mg 24%", "motion": "stretches Mg–O"}, {"frequency_cm-1": 412, "symmetry": "Eu (⊥ c)", "relative_intensity": 0, "raman_active": false, "kinetic_energy": "O 84%, Mg 15%", "motion": "stretches Mg–O"}, {"frequency_cm-1": 437, "symmetry": "Eu (⊥ c)", "relative_intensity": 3, "raman_active": false, "kinetic_energy": "O 93%", "motion": "stretches Co–O and Mg–O"}, {"frequency_cm-1": 443, "symmetry": "B2u", "relative_intensity": null, "raman_active": false, "kinetic_energy": "O 90%", "motion": "stretches Mg–O"}, {"frequency_cm-1": 443, "symmetry": "A2u (∥ c)", "relative_intensity": 2, "raman_active": false, "kinetic_energy": "O 91%"}, {"frequency_cm-1": 448, "symmetry": "A1g", "relative_intensity": null, "raman_active": true, "kinetic_energy": "O 98%"}, {"frequency_cm-1": 473, "symmetry": "Eg", "relative_intensity": null, "raman_active": true, "kinetic_energy": "O 100%", "motion": "stretches Mg–O"}, {"frequency_cm-1": 488, "symmetry": "Eu (⊥ c)", "relative_intensity": 0, "raman_active": false, "kinetic_energy": "O 96%"}, {"frequency_cm-1": 524, "symmetry": "A2u (∥ c)", "relative_intensity": 3, "raman_active": false, "kinetic_energy": "O 97%"}, {"frequency_cm-1": 528, "symmetry": "Eu (⊥ c)", "relative_intensity": 6, "raman_active": false, "kinetic_energy": "O 97%"}, {"frequency_cm-1": 558, "symmetry": "A2u (∥ c)", "relative_intensity": 0, "raman_active": false, "kinetic_energy": "O 76%, Mg 20%", "motion": "stretches Mg–O"}, {"frequency_cm-1": 615, "symmetry": "A1g", "relative_intensity": null, "raman_active": true, "kinetic_energy": "O 75%, Mg 25%"}]}, "structure": {"cell": {"a": 4.25, "c": 8.493}, "sites": [["Mg", "1a", 0, 0, 0], ["Mg", "1b", 0, 0, 0.5], ["Mg", "4i", 0, 0.5, 0.2472], ["Co", "1c", 0.5, 0.5, 0], ["Mn", "1d", 0.5, 0.5, 0.5], ["O", "2e", 0, 0.5, 0.5], ["O", "2f", 0, 0.5, 0], ["O", "2g", 0, 0, 0.2499], ["O", "2h", 0.5, 0.5, 0.2449]], "relaxed_in": "r²SCAN+U (U = 2.3 eV on Co and 1.7 eV on Mn)", "starting_structure": "a calculated one from the Materials Project"}, "ground_state": {"method": "r²SCAN+U", "program": "dft", "energy_above_hull_meV_per_atom": 16, "magnetic_order": "antiferromagnetic"}, "notes_on_the_results": {"notes": ["The Born charges, as means over directions and each element's atoms, are 2.02 for Mg, 2.09 for Co, 2.31 for Mn and −2.07 for O.", "The remaining notes are on the crystal's structure and ground state.", "The lowest calculated mixture of competing phases rests on the fitted energy of Co, with which that metal's compounds are usually off by 0.1 eV for each of its atoms, and seldom by over 0.3. Alloys and other metal-rich compounds of Co are left out in r²SCAN+U, and one of them might lower the mixture."]}, "run_times": {"this_property": ["r²SCAN+U finite-difference Γ-point phonons with their ground state (32 atoms, 60 k-points, spin-polarised): 30 min on 16 vCPUs (Intel Xeon).", "r²SCAN+U single point with Berry-phase polarisation, 29 runs (32 atoms, 100 k-points, spin-polarised): 22 s to 4.0 min each on 16 vCPUs, summing to 46 min.", "HSE06 single point (32 atoms, 18 k-points, spin-polarised): 7.0 min on 16 vCPUs (Intel Xeon).", "HSE06 DFPT permittivity and Born charges with their ground state (32 atoms, 18 k-points, further k-points of its own for the field's response, spin-polarised): 7.9 min on 32 vCPUs (Intel Xeon).", "Together these used 26 vCPU-hours."]}}